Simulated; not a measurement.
{"formula": "Sr2ScAsO6", "space_group": "Fm-3m", "property": "effective masses", "method": {"name": "r²SCAN without spin–orbit coupling or phonons, as the bare bands' conductivity masses, averaged over each edge's carriers at 300 K", "program": "The DFT code and BoltzTraP2 26.3.1", "known_error": "In our tests against HSE06 with spin–orbit coupling, r²SCAN's mean masses were 8% off for the electrons of 12 semiconductors and 13% off for the holes of nine, which were mostly too light."}, "notes": ["The distance to the next band is the least at one k-point, among the states within 0.1 eV of the edge.", "The remaining notes are on the crystal's structure and ground state.", "The gap in r²SCAN is typically 20 to 30% too narrow, by our tests."], "structure": {"cell": {"a": 7.811}, "sites": [["Sr", "8c", 0.25, 0.25, 0.25], ["Sc", "4a", 0, 0, 0], ["As", "4b", 0.5, 0.5, 0.5], ["O", "24e", 0.265, 0, 0]], "relaxed_in": "r²SCAN", "starting_structure": "a calculated one from the Alexandria database"}, "values": {"electron_mass_mₑ": 0.56, "electron_density_of_states_mass_mₑ": 1.2, "effective_density_of_conduction_states_at_300_K_per_cm3": 3.1e+19, "conduction_bottom_at": "X", "distance_to_the_next_conduction_band_eV": 1.11, "hole_mass_mₑ": 1.9, "hole_density_of_states_mass_mₑ": 5.4, "effective_density_of_valence_states_at_300_K_per_cm3": 3.2e+20, "valence_top_at": "Γ", "distance_to_the_next_valence_band_eV": 0.0}, "ground_state": {"method": "r²SCAN", "program": "dft", "energy_above_hull_meV_per_atom": 28, "magnetic_order": "none"}, "notes_on_the_results": {"notes": ["Three bands meet at the valence top."]}, "run_times": {"this_property": ["r²SCAN single point with band energies, 3 runs (10 atoms, 4×4×4 k-mesh): from 5 s (bands at 22 k-points) to 13 s (bands at 193 k-points) on 4 vCPUs (AMD EPYC), summing to 28 s.", "r²SCAN single point with band energies, 2 runs (10 atoms, 4×4×4 k-mesh, bands at 320 k-points): 9 s each on 16 vCPUs (AMD EPYC).", "BoltzTraP2, band interpolation and Boltzmann transport (10 atoms, 4 bands, 309 irreducible k-points): 5 s on 4 vCPUs (AMD EPYC).", "Together these used 7.0 vCPU-minutes."]}}